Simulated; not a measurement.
{"formula": "NaMg2RuH7", "space_group": "P6_3/mmc", "property": "spin–orbit splittings at the band edges", "method": {"name": "r²SCAN with spin–orbit coupling", "program": "dft", "known_error": "In our tests on 11 semiconductors with no atom heavier than tellurium, r²SCAN's split-off energies were typically 5% under the measured ones (in Carrier and Wei, arXiv:cond-mat/0403409), while its gaps are usually too narrow, and its spin splittings have had only one test against measurement (Sakano et al., arXiv:1205.3005)."}, "notes": ["The bands, and so the gap, were made self-consistent with spin–orbit coupling, with no atom moved.", "The crystal has an inversion, which with time reversal keeps every level twofold, so no band's spins are split.", "The remaining notes are on the crystal's structure and ground state.", "The gap in r²SCAN is typically 20 to 30% too narrow, by our tests."], "structure": {"cell": {"a": 4.643, "c": 11.606}, "sites": [["Na", "2b", 0, 0, 0.25], ["Mg", "4f", "1/3", "2/3", 0.0744], ["Ru", "2a", 0, 0, 0], ["H", "2c", "1/3", "2/3", 0.25], ["H", "12k", 0.1684, 0.3368, 0.5855]], "relaxed_in": "r²SCAN", "starting_structure": "a guess, made by putting other elements into another crystal's structure, and relaxing or resizing it with learned potentials"}, "values": {"r²SCAN_gap_without_the_coupling_eV": 3.47, "r²SCAN_gap_with_the_coupling_eV": 3.44, "valence_top_at": "M", "conduction_bottom_at": "M", "valence_spin_splitting_meV": 0, "valence_spin_splitting_coefficient_α_eV_Å": 0, "conduction_spin_splitting_meV": 0, "conduction_spin_splitting_coefficient_α_eV_Å": 0}, "ground_state": {"method": "r²SCAN", "program": "dft", "energy_above_hull_meV_per_atom": 4, "magnetic_order": "none"}, "notes_on_the_results": {"notes": ["Without the coupling, the valence edge at M has three levels within 216 meV. With it, the second pair of levels there lies 52 meV lower than the first, and the third 262 meV lower. The closest fit to one threefold level has a split-off energy of 109 meV. That doesn't count as a value, since without the coupling another level lies only 17 meV beyond them, and may be among those pairs.", "Without the coupling, the conduction edge isn't a threefold level that lies clear of the other bands, so it gets no split-off energy."]}, "run_times": {"this_property": ["r²SCAN+SOC single point with band energies (22 atoms, 50 k-points, with a search for the band edges over many further k-points): 6 s on 16 vCPUs (AMD EPYC)."]}}